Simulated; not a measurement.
{"formula": "Pd2Hg5", "space_group": "P4/mbm", "property": "Bader charges", "method": {"name": "r²SCAN, with Bader's analysis of the density", "program": "our DFT code", "known_error": "In our tests on over 100 crystals, our DFT code's and VASP's mean charges of an element differed by 0.01 e in the median, and by about 0.3 e at most, in perchlorates, where our DFT code's match a calculation with all the electrons."}, "notes": ["A Bader charge is not an oxidation state: in a salt it's usually smaller, and in an alloy it also counts how the atoms share the space.", "Our own script averages the atoms' charges, and gives any maximum of the density on a bond between two like atoms of a non-metal or metalloid to those atoms.", "Electrons between the atoms, as in an electride, count as an atom's unless the density has a maximum there.", "The values leave out spin–orbit coupling."], "caution": "The crystal's structure or ground state is in some doubt; see the notes after the results.", "values": {"mean_charges_e": {"Pd": -0.09, "Hg": 0.04}, "mean_basin_volumes_Å3": {"Pd": 17.3, "Hg": 21.5}}, "structure": {"cell": {"a": 9.772, "c": 2.971}, "sites": [["Pd", "4g", 0.1801, 0.6801, 0], ["Hg", "2c", 0, 0.5, 0.5], ["Hg", "8j", 0.0641, 0.2041, 0.5]], "relaxed_in": "r²SCAN", "starting_structure": "a measured one from the Crystallography Open Database"}, "ground_state": {"method": "r²SCAN", "program": "our DFT code", "energy_above_hull_meV_per_atom": 55, "magnetic_order": "none"}, "notes_on_the_results": {"notes": ["The remaining notes are on the crystal's structure and ground state.", "The crystal's relaxation moved far from the starting structure."]}, "run_times": {"this_property": ["Our DFT code, r²SCAN single point with Bader charges (14 atoms, 324 k-points): 56 s on 4 vCPUs (AMD EPYC)."]}}